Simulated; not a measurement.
{"formula": "MgTe", "space_group": "P6_3mc", "property": "pair of antisites", "of": {"defect": "Mg and Te on each other's sites", "ends_as": "another defect, in which an exchanged atom lies far from the site that it was given", "charge": 0}, "method": {"name": "r²SCAN+rVV10 supercell, relaxed in a fixed cell", "program": "dft", "known_error": "It wasn't checked against measurement; in seven tests a larger cell changed it by up to 0.34 eV, and may change it by more where the two atoms aren't neighbours or leave their sites."}, "notes": ["Two nearby atoms of unlike elements, from among Mg and Te, were exchanged in a supercell of 72 atoms that repeats every 13.7 Å, and all atoms were relaxed in the fixed cell.", "Only the neutral defect was calculated, though in a crystal with a gap a charged one may cost less.", "The values leave out spin–orbit coupling.", "The remaining notes are on the crystal's structure and ground state.", "The gap in r²SCAN+rVV10 is typically 20 to 30% too narrow, by our tests.", "With spin–orbit coupling a gap in r²SCAN+rVV10 is usually too narrow, so it needn't be nearer the real one than the gap without."], "values": {"energy_to_exchange_two_nearby_atoms_eV": 7.77}, "structure": {"cell": {"a": 4.559, "c": 7.426}, "sites": [["Mg", "2b", "1/3", "2/3", 0], ["Te", "2b", "1/3", "2/3", 0.3762]], "relaxed_in": "r²SCAN+rVV10", "starting_structure": "a measured one from the Crystallography Open Database"}, "ground_state": {"method": "r²SCAN+rVV10", "program": "dft", "energy_above_hull_meV_per_atom": 0, "magnetic_order": "none"}, "notes_on_the_results": {"notes": ["The cheapest pair that stays exchanged is Mg–Te (4.63 Å), whose exchange takes 7.77 eV.", "The exchanged Mg ends 2.3 Å from the site that it was given, so the energy is that of what the swap turns into, and not of a plain pair of antisites. The distances that shorten by 0.4 Å or more, to under 3.6 Å, are 1 Mg–Te from 4.63 to 2.64 Å, 1 Mg–Te from 4.63 to 2.75 Å and 3 Mg–Te from 4.55 to 3.18 Å. Besides, 2 Mg and 1 Te move by 0.9 to 2.3 Å.", "The exchanged atoms' moments: Te +0.5 μB, against +0.0 on its own site. Each is counted in a sphere whose size follows the atom's shortest bond, so part of a change can come from that. It has a moment of 2.00 μB. The crystal's gap in r²SCAN+rVV10 is 3.16 eV, and the swap leaves 2.0 electrons in it, about 0.7 eV above the valence band, and 4.0 electrons in it, about 1.2 eV above the valence band (from 1.0 to 1.5 eV in this cell), and 2.0 empty states in it, about 2.2 eV above the valence band, and 4.0 empty states in it, about 2.9 eV above the valence band (from 2.7 to 3.1 eV in this cell). Further filled levels lie up to about 0.1 eV above the valence band.", "A learned potential (PET-OMat) gave DFT its first guess, and found no other low minimum by pushing the atoms around this pair, leaving aside any in which it goes back. Mg–Te (2.79 Å) doesn't count, since on relaxing one of the two atoms goes back to its own site."]}, "run_times": {"this_property": ["The learned potential PET-OMat, relaxations of a supercell with an antisite pair, 2 runs (72 atoms, 1 defect position): 27 to 54 s each on 16 vCPUs.", "r²SCAN+rVV10 relaxation in a fixed cell, 4 runs (72 atoms, 2×2×2 k-mesh): from 5.7 min (4 steps) to 39 min (10 steps) on 16 vCPUs, summing to 86 min.", "r²SCAN+rVV10 single point, 5 runs (72 atoms, 2×2×2 k-mesh, spin-polarised): 4.2 to 13 min each on 16 vCPUs, summing to 36 min.", "r²SCAN+rVV10 single point (4 atoms, 144 k-points): 9 s on 4 vCPUs (Intel Xeon).", "Together these used 33 vCPU-hours.", "Its runs, timed or not, include those on the perfect crystal."]}}